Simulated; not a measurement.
{"formula": "Co5FeS8", "space_group": "F-43m", "property": "band gap and magnetic moments under pressure", "method": {"name": "r²SCAN, from cells of slightly less and more volume with the shape and atoms relaxed, at 0 K", "program": "dft", "known_error": "In our tests of r²SCAN on nine mostly stiff crystals without moments, the gap's dE/d ln V was on average 1.0 eV from the measured one and its dE/dP 7 meV per GPa, though a soft crystal's error per GPa can be many times that, and those tests say nothing of a magnet's slopes."}, "notes": ["The remaining notes are on the crystal's structure and ground state.", "r²SCAN's large moments can open a gap in a chalcogenide or pnictide of Fe, Co or Ni that is really a metal, as FeSe is, though a real gap may also be over twice as wide.", "r²SCAN can choose the wrong magnetic order, or give one to a crystal that really has none."], "caution": "The crystal's structure or ground state is in some doubt; see the notes after the results.", "structure": {"cell": {"a": 9.485}, "sites": [["Co", "4a", 0, 0, 0], ["Co", "16e", 0.625, 0.625, 0.625], ["Fe", "4c", 0.25, 0.25, 0.25], ["S", "16e", 0.3877, 0.3877, 0.3877], ["S", "16e", 0.863, 0.863, 0.863]], "relaxed_in": "r²SCAN", "starting_structure": "a calculated one from the Alexandria database"}, "values": {"gap_slope_with_pressure_meV_per_GPa": null, "gap_slope_with_log_volume_eV": null, "least_direct_gap_slope_with_log_volume_eV": null, "log_moment_slope_with_log_volume": null, "hydrostatic_bulk_modulus_GPa": null}, "ground_state": {"method": "r²SCAN", "program": "dft", "energy_above_hull_meV_per_atom": 11, "band_gap_eV": 0.06, "magnetic_order": "ferrimagnetic", "kind_of_order_is_decided_in_this_method": false}, "notes_on_the_results": {"notes": ["Under pressure the cell's shape doesn't follow smoothly, so the numbers that follow may be far off, and don't count as results. With 1% less and more volume (steps of 0.01 in ln V), and the shape and atoms relaxed, in the same magnetic order, the pressure changes by +1.14 and −1.11 GPa, which is a bulk modulus of 113 GPa. The r²SCAN gap falls under 0.05 eV, which counts as none, when squeezed, so no slope is given. From the squeezed cell to the stretched one, the conduction bands begin 0.036, 0.062 and 0.084 eV above the top of the valence bands. The integral of the spin density's size, which is 0.43 μB per atom, changes by −0.83% when squeezed and by +0.78% when stretched, so d ln m/d ln V is 0.80. The net moment changes by +0.004 and −0.003 μB per formula unit.", "The remaining notes are on the crystal's structure and ground state.", "The magnetic order is undecided, since the states that were compared may fill their orbitals differently.", "A distortion to a lower symmetry strains the crystal by up to 0.3% and shifts atoms by up to 0.01 Å, which is averaged out in the structure that is given."]}, "run_times": {"this_property": ["r²SCAN relaxation in a fixed cell, 7 runs (14 atoms, 432 k-points, spin-polarised): from 30 s (1 step) to 58 s (4 steps) on 16 vCPUs (AMD EPYC), summing to 5.5 min.", "r²SCAN single point with band energies, 3 runs (14 atoms, 432 k-points, bands at 109 k-points, spin-polarised): 35 to 41 s each on 16 vCPUs (AMD EPYC), summing to 1.9 min.", "Together these used 2.0 vCPU-hours."]}}